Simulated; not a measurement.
{"conductor": "Ru (hcp)", "grain_boundary": "asymmetric 70° boundary (10 -6 -4 1)/(8 -6 -2 -9)", "guest": "N", "series": ["One N atom in each repeat of the asymmetric 70° boundary (10 -6 -4 1)/(8 -6 -2 -9) of Ru (hcp)"], "method_of_the_energies": "Plane-wave PAW DFT in our DFT code, at 0 K, without vibrations or spin–orbit coupling. The periodic cell has 238 atoms, and two boundaries about 16 Å apart, which an inversion makes alike. r²SCAN relaxed its atoms (to 0.015 eV/Å, on a coarser mesh, and without the program's test for saddles) and its third vector. The energies are single points on a mesh of 20 k-points in the whole zone, in a single layer along the normal, with a Gaussian smearing of 0.15 eV extrapolated to none, and with the search for lower electronic states on. Those in PBEsol and RPBE are on r²SCAN's structures, scaled evenly to each method's own bulk volume. The plane waves fade out smoothly around 540 eV in r²SCAN, 510 eV in PBEsol and 510 eV in RPBE. The segregation energy is the cost of moving the guest to the boundary from the perfect crystal, so a negative one favours the boundary. In the perfect crystal the guest has the lowest of 3 forms that r²SCAN relaxed, in holes that a learned potential proposed or in an atom's place. That cell is fixed, and has 144 sites and 66 k-points. Any of the host's atoms that are gained or lost count at the bulk's energy. The clean boundary has the same cutoffs and k-points.", "method_of_the_resistance": "Landauer transmission at zero bias between two semi-infinite perfect crystals, from plane-wave PAW DFT in our DFT code, in r²SCAN, PBEsol and LAK (the meta-GGA of Lebeda, Aschebrock and Kümmel), all on one structure. The junction's potential comes from a slab of 344 atoms, with about 15 Å or more of each crystal, k-points that span 38 Å or more, a Gaussian smearing of 0.1 eV and no search for lower electronic states. Each crystal's potential comes from a bulk run of its own. The plane waves fade out smoothly around 540 eV in r²SCAN, 510 eV in PBEsol and 570 eV in LAK. The conductance per area, G, is averaged over the electrons' energies at 300 K, with the atoms at rest, and is summed over 52 inequivalent k-points in r²SCAN, on a fixed mesh of 10×10. With G₁ and G₂ the perfect crystals' ballistic conductances, the specific resistance is 1/G − (1/G₁ + 1/G₂)/2, a formula that takes the arriving electrons' directions to be randomised. 1 fΩ m² is 10⁻¹⁵ Ω m². The junction is one boundary of the periodic cell, cut midway to the next on each side, and not relaxed again. The program's second, refined self-consistent run was left out.", "structure_found_by": "The clean boundary is the lowest that r²SCAN relaxed after a search on learned potentials. The learned potential PET-MAD relaxed one N atom in each of 152 of the boundary's holes, which gave 130 unlike sites that lie within 4 Å of its plane and beside a disturbed atom. This series takes that potential's three lowest, and others spread evenly over its ranks. This one was number 92 from the lowest, and r²SCAN relaxed it, with no annealing. The guests repeat with the cell.", "tests": "For three lone O and C atoms at such boundaries in Ru and Cu, finer meshes at the boundary changed the segregation energy by at most 0.025 eV (2.5%). A finer sum over k-points, with 15 Å of each crystal in place of 11, changed the added resistance by at most 3% of itself. Thicker grains weren't tested with a guest. Without one, grains about 1.7 times as thick changed the resistance by 7% in MoSi2, by 4% in Cu and by under 2% in seven other conductors. On 15 ordered grain boundaries in 11 conductors, 25 Å of each crystal in the slab changed the resistance by at most 0.5%. As a second code, SIESTA with TBtrans repeated 21 of our smaller general boundaries and faults in PBEsol, on the same structures and by the same formula. Of those, 9 had guests, and all were drawn at random. Our DFT code's whole resistance differed from SIESTA's by a median 0.9%, and by at most 19%.", "lab_check": "We found no usable measurement of what a known amount of an impurity adds to a boundary's resistance. On elemental metals' clean boundaries this method missed its lab check, as in earlier studies, since real polycrystals resisted up to several times as much. These energies haven't been compared with measurements.", "geometry": {"chosen": "At random, from the boundaries with unlike planes on the two sides that fit a small periodic cell, are turned by over 15° and lie over 10° from a symmetric one. It stands for a general boundary, but isn't a draw from a real film's.", "lower grain": {"plane": "(10 -6 -4 1)", "along_x": "[0 -1 1 -2]"}, "upper grain": {"plane": "(8 -6 -2 -9)", "along_x": "[-2 -5 7 0]"}, "disorientation_deg": 70, "that_smallest_equivalent_rotation's_axis_from_the_boundary's_normal_deg": 36, "largest_strain_of_either_grain_in_the_plane_percent": 0.14, "r²SCAN_lattice_constants_A": [2.704, 2.704, 4.262]}, "guests_per_nm2": 0.99, "segregation_energy_eV": {"r²SCAN": -0.49, "PBEsol": -0.43, "RPBE": -0.45}, "second_code": {"about": "The segregation energy in eV, from r²SCAN single points without spin in both programs, on the same structures and the same coarser k-points. VASP's cutoff is 600 eV.", "our DFT code": -0.467, "VASP": -0.458, "difference_percent": -1.9}, "resistance": {"r²SCAN": {"specific_resistance_fOhm_m2": 0.848, "conductance_per_fOhm_m2": 0.6749, "perfect_crystal's_ballistic_conductance_per_fOhm_m2": {"lower grain": 1.48, "upper grain": 1.69}, "percent_of_channels_reflected": {"lower grain": 54.5, "upper grain": 60.0}, "percent_that_must_reflect_for_want_of_a_channel_at_the_same_wavevector_of_this_cell": {"lower grain": 0.0, "upper grain": 12.0}, "change_in_the_resistance_on_every_other_k_point_percent": 0.2}, "PBEsol": {"specific_resistance_fOhm_m2": 0.851, "conductance_per_fOhm_m2": 0.6722, "perfect_crystal's_ballistic_conductance_per_fOhm_m2": {"lower grain": 1.48, "upper grain": 1.68}, "percent_of_channels_reflected": {"lower grain": 54.4, "upper grain": 60.0}, "percent_that_must_reflect_for_want_of_a_channel_at_the_same_wavevector_of_this_cell": {"lower grain": 0.0, "upper grain": 13.0}, "change_in_the_resistance_on_every_other_k_point_percent": 0.1}, "LAK": {"specific_resistance_fOhm_m2": 0.855, "conductance_per_fOhm_m2": 0.672, "perfect_crystal's_ballistic_conductance_per_fOhm_m2": {"lower grain": 1.48, "upper grain": 1.69}, "percent_of_channels_reflected": {"lower grain": 54.7, "upper grain": 60.2}, "percent_that_must_reflect_for_want_of_a_channel_at_the_same_wavevector_of_this_cell": {"lower grain": 0.0, "upper grain": 12.0}, "change_in_the_resistance_on_every_other_k_point_percent": 0.2}}, "its_range_across_methods_as_percent_of_their_mean": 0.8, "resistivity_that_one_such_boundary_across_a_line_every_10_nm_would_add_uOhm_cm": {"r²SCAN": 8.48, "PBEsol": 8.51, "LAK": 8.55}, "the_clean_boundary": {"r²SCAN_energy_J_m2": 2.21, "specific_resistance_fOhm_m2": {"r²SCAN": 0.76, "PBEsol": 0.763, "LAK": 0.765}}, "added_resistance": {"fOhm_m2": {"r²SCAN": 0.088, "PBEsol": 0.088, "LAK": 0.09}, "as_percent_of_the_clean": {"r²SCAN": 11.6, "PBEsol": 11.6, "LAK": 11.8}, "agreement": "Every method has the resistance rise.", "fOhm_m2_on_every_other_k_point": {"r²SCAN": 0.088, "PBEsol": 0.089, "LAK": 0.089}}, "the_boundary": {"about": "In r²SCAN, against the perfect crystal with as many atoms. An atom is disturbed if its dozen or so nearest neighbours lie, as a root mean square, over 0.26 Å from their places on either side. Those counts, the distances and the holes are of the host's atoms alone. A guest's neighbours reach to 1.25 times its shortest bond to another element, allowing for the atoms' sizes.", "guests": [{"height_over_the_boundary's_plane_A": -2.4, "neighbours_A": [["Ru", 1.88], ["Ru", 1.94], ["Ru", 1.95], ["Ru", 1.95]], "Voronoi_volume_A3": 9.7, "Bader_charge_e": -0.99}], "the_guest_in_the_bulk": {"sort": "an added atom", "neighbours_A": [["Ru", 2.01], ["Ru", 2.01], ["Ru", 2.01], ["Ru", 2.01], ["Ru", 2.01], ["Ru", 2.01]], "Voronoi_volume_A3": 8.1, "Bader_charge_e": -1.13}, "farthest_that_a_host_atom_moved_A": 0.7, "with_the_guests": {"repeat's_area_A2": 100.7, "excess_volume_A3_per_A2": 0.35, "disturbed_atoms_per_nm2": 39.7, "thickness_of_their_layer_A": 7.0, "change_in_pairs_within_3.24_A_per_nm2": {"Ru–Ru": -19.9}, "shortest_distances_A": {"Ru–Ru": {"here": 2.39, "in_the_bulk": 2.64}}, "roomiest_hole's_distance_to_its_atoms_A": {"here": 2.14, "in_the_bulk": 1.89}}, "clean": {"repeat's_area_A2": 100.7, "excess_volume_A3_per_A2": 0.29, "disturbed_atoms_per_nm2": 38.7, "thickness_of_their_layer_A": 6.9, "change_in_pairs_within_3.24_A_per_nm2": {"Ru–Ru": -16.9}, "shortest_distances_A": {"Ru–Ru": {"here": 2.39, "in_the_bulk": 2.64}}, "roomiest_hole's_distance_to_its_atoms_A": {"here": 2.11, "in_the_bulk": 1.89}}}, "structure": {"repeat_in_the_plane_A": [[9.7382, 0.0, 0.0], [4.1066, 10.3436, 0.0]], "lower_crystal": {"fills_the_heights_below_A": -0.134, "vectors_A": [[-9.7382, 0.0, 0.0], [-4.1066, -10.3436, 0.0], [-3.7427, -2.0334, 0.2681]], "atoms_A": [["Ru", 5.054, 1.687, -1.586], ["Ru", 3.558, 0.169, -0.022]]}, "atoms_between_A": [["Ru", 3.567, 0.174, -0.058], ["Ru", 10.277, 10.17, 0.058], ["Ru", 3.912, 8.488, 0.289], ["Ru", 6.542, 8.135, 0.322], ["Ru", 9.915, 6.442, 0.539], ["Ru", 2.799, 6.114, 0.566], ["Ru", 6.177, 4.415, 0.781], ["Ru", 8.794, 4.063, 0.8], ["Ru", 2.441, 2.379, 1.005], ["Ru", 5.068, 2.049, 1.065], ["Ru", 8.419, 0.344, 1.322], ["Ru", 1.318, 0.008, 1.337], ["Ru", 8.782, 8.665, 1.631], ["Ru", 11.403, 8.322, 1.683], ["Ru", 5.027, 6.622, 1.879], ["Ru", 7.66, 6.285, 1.92], ["Ru", 11.044, 4.595, 2.082], ["Ru", 3.936, 4.262, 2.128], ["Ru", 9.946, 2.195, 2.389], ["Ru", 7.325, 2.532, 2.396], ["Ru", 3.536, 0.451, 2.624], ["Ru", 6.191, 0.175, 2.724], ["Ru", 3.929, 8.86, 2.938], ["Ru", 6.497, 8.472, 2.99], ["Ru", 9.927, 6.807, 3.265], ["Ru", 2.787, 6.489, 3.274], ["Ru", 8.808, 4.397, 3.44], ["Ru", 6.177, 4.774, 3.476], ["Ru", 2.386, 2.738, 3.721], ["Ru", 5.107, 2.423, 3.733], ["Ru", 8.433, 0.698, 3.973], ["Ru", 1.336, 0.317, 4.097], ["Ru", 8.828, 8.992, 4.271], ["N", 3.601, 1.348, 4.345], ["Ru", 11.419, 8.71, 4.44], ["Ru", 7.623, 6.614, 4.527], ["Ru", 5.015, 7.04, 4.622], ["Ru", 11.004, 4.869, 4.746], ["Ru", 3.946, 4.663, 4.771], ["Ru", 9.935, 2.527, 5.014], ["Ru", 7.283, 2.905, 5.074], ["Ru", 6.194, 0.504, 5.5], ["Ru", 12.217, 6.734, 5.97], ["Ru", 8.755, 4.829, 5.982], ["Ru", 3.626, 0.464, 6.008], ["Ru", 9.699, 7.228, 6.021], ["Ru", 6.853, 8.476, 6.083], ["Ru", 6.139, 5.258, 6.261], ["Ru", 5.036, 2.882, 6.305], ["Ru", 8.478, 0.055, 6.508], ["Ru", 2.385, 2.768, 6.576], ["Ru", 1.155, 0.163, 6.648], ["Ru", 4.32, 8.249, 6.774], ["Ru", 3.663, 4.945, 7.194], ["Ru", 9.489, 2.396, 7.362], ["Ru", 10.777, 4.873, 7.463], ["Ru", 11.26, 8.615, 7.483], ["Ru", 6.967, 1.88, 7.709], ["Ru", 7.725, 6.825, 7.908], ["Ru", 8.84, 9.251, 8.064], ["Ru", 7.974, 4.275, 8.188], ["Ru", 4.247, 1.559, 8.243], ["Ru", 5.14, 6.514, 8.541], ["Ru", 6.204, 8.903, 8.618], ["Ru", 5.493, 3.898, 8.636], ["Ru", 1.677, 1.285, 8.792], ["Ru", 12.162, 6.244, 9.052], ["Ru", 2.774, 3.571, 9.113], ["Ru", 8.808, 0.828, 9.264], ["Ru", 3.571, 8.553, 9.337], ["Ru", 9.55, 5.824, 9.587], ["Ru", 9.959, 3.214, 9.702], ["Ru", 6.179, 0.439, 9.765], ["Ru", 10.69, 8.23, 9.9], ["Ru", 6.924, 5.474, 10.159], ["Ru", 7.31, 2.767, 10.201], ["Ru", 3.571, 0.061, 10.318], ["Ru", 8.054, 7.846, 10.339], ["Ru", 4.313, 5.104, 10.635], ["Ru", 4.696, 2.45, 10.73], ["Ru", 5.064, 10.079, 10.87], ["Ru", 5.437, 7.494, 10.943], ["Ru", 11.452, 4.749, 11.203], ["Ru", 2.089, 2.089, 11.271], ["Ru", 12.167, 9.708, 11.441], ["Ru", 2.82, 7.118, 11.489], ["Ru", 8.817, 4.361, 11.725], ["Ru", 9.195, 1.717, 11.768], ["Ru", 9.533, 9.338, 11.969], ["Ru", 9.93, 6.738, 12.025], ["Ru", 6.193, 3.988, 12.27], ["Ru", 6.556, 1.351, 12.293], ["Ru", 6.935, 8.98, 12.497], ["Ru", 7.319, 6.374, 12.562], ["Ru", 3.571, 3.622, 12.798], ["Ru", 3.945, 0.999, 12.837], ["Ru", 4.312, 8.616, 13.053], ["Ru", 4.694, 6.003, 13.092], ["Ru", 10.682, 3.251, 13.329], ["Ru", 1.323, 0.63, 13.364], ["Ru", 11.428, 8.249, 13.592], ["Ru", 11.807, 5.628, 13.638], ["Ru", 8.059, 2.872, 13.856], ["Ru", 8.441, 0.256, 13.908], ["Ru", 8.81, 7.875, 14.127], ["Ru", 9.185, 5.26, 14.171], ["Ru", 5.442, 2.514, 14.399], ["Ru", 9.925, 10.239, 14.44], ["Ru", 6.185, 7.509, 14.662], ["Ru", 6.564, 4.892, 14.707], ["Ru", 2.821, 2.146, 14.934], ["Ru", 7.304, 9.865, 14.972], ["Ru", 3.565, 7.134, 15.194], ["Ru", 3.942, 4.521, 15.244], ["Ru", 9.936, 1.776, 15.466], ["Ru", 4.682, 9.508, 15.515], ["Ru", 10.68, 6.768, 15.733], ["Ru", 11.057, 4.153, 15.777], ["Ru", 7.315, 1.411, 16.009], ["Ru", 11.798, 9.138, 16.052]], "upper_crystal": {"fills_the_heights_above_A": 16.158, "vectors_A": [[-9.7382, 0.0, 0.0], [-4.1066, -10.3436, 0.0], [0.7426, 4.988, 0.2679]], "atoms_A": [["Ru", 8.058, 6.398, 16.27], ["Ru", 8.436, 3.782, 16.314]]}}, "run_times": ["relaxations of the guest in the boundary's holes, on the learned potential PET-MAD (238 atoms): 733 s on 32 vCPUs (AMD EPYC).", "r²SCAN relaxation of the boundary with its guest, in our DFT code (238 atoms): 583 s on 32 vCPUs (AMD EPYC 9755).", "r²SCAN single points of the grains' perfect crystals, in our DFT code, 2 runs (2 atoms): 10 to 12 s each on one H200.", "r²SCAN relaxation of the clean boundary, in our DFT code (236 atoms): 16 s on one H200.", "relaxations of the guest in the perfect crystal's holes, on the learned potential PET-MAD (145 atoms): 69 s on 32 vCPUs (AMD EPYC).", "r²SCAN relaxation of the guest in the perfect crystal, in our DFT code, 3 runs (144 to 145 atoms): 16 to 20 s each on one H200.", "r²SCAN single point of the perfect supercell, in our DFT code (144 atoms): 56 s on 16 vCPUs (AMD EPYC).", "r²SCAN single point of the guest in the perfect crystal, in our DFT code (145 atoms): 98 s on one H200.", "r²SCAN single point of the perfect supercell, in our DFT code (144 atoms): 72 s on one H200.", "PBEsol relaxation of the bulk, in our DFT code (2 atoms): 8 s on 16 vCPUs (AMD EPYC).", "PBEsol single point of the guest in the perfect crystal, in our DFT code (145 atoms): 56 s on one H200.", "PBEsol single point of the perfect supercell, in our DFT code (144 atoms): 40 s on one H200.", "RPBE relaxation of the bulk, in our DFT code (2 atoms): 9 s on 16 vCPUs (AMD EPYC).", "RPBE single point of the guest in the perfect crystal, in our DFT code (145 atoms): 58 s on one H200.", "RPBE single point of the perfect supercell, in our DFT code (144 atoms): 44 s on one H200.", "r²SCAN single point of the bicrystal with its guests, in our DFT code (238 atoms): 97 s on one H100.", "PBEsol single point of the bicrystal with its guests, in our DFT code (238 atoms): 50 s on one H100.", "PBEsol single points of the grains' perfect crystals, in our DFT code (2 atoms): 13 s on one H200.", "RPBE single point of the bicrystal with its guests, in our DFT code (238 atoms): 52 s on one H100.", "RPBE single points of the grains' perfect crystals, in our DFT code (2 atoms): 9 s on one H200.", "r²SCAN single point of the bicrystal, in our DFT code (236 atoms): 90 s on one H200.", "PBEsol single point of the bicrystal, in our DFT code (236 atoms): 50 s on one H200.", "RPBE single point of the bicrystal, in our DFT code (236 atoms): 46 s on one H200.", "r²SCAN transmission in our DFT code (344 atoms): 332 s on one H100.", "PBEsol transmission in our DFT code (344 atoms): 325 s on one H100.", "LAK transmission in our DFT code (344 atoms): 421 s on one H100.", "r²SCAN transmission in our DFT code (343 atoms): 297 s on one H200.", "PBEsol transmission in our DFT code (343 atoms): 279 s on one H200.", "LAK transmission in our DFT code (343 atoms): 324 s on one H200.", "r²SCAN relaxation of the boundary with its guests taken out again, in our DFT code (236 atoms): 669 s on 32 vCPUs (AMD EPYC 9755)."]}